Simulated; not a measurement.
{"formula": "FePdSbO6", "space_group": "P-31c", "property": "band gap", "method": {"name": "HSE06, without phonons or spin–orbit coupling, but for the values that name the coupling", "program": "dft", "known_error": "In our tests on 44 magnetic insulators of 3d metals, HSE06 missed the measured gap, mostly an edge of absorption, by 0.7 eV on average, and was usually too wide."}, "notes": ["HSE06's band edges were sought on its k-mesh, at points where the ground state's bands lie at or near their edges, and where its own levels pointed to a narrower gap. So a place that symmetry doesn't fix is usually taken from those bands, and is only rough.", "Excitations within a partly filled d shell can absorb light far below this gap.", "That is with the moments along c, and is only an estimate, since a magnet's band edges may be other states in the two methods.", "Coordinates of k are in the reciprocal axes of the conventional cell.", "The remaining notes are on the crystal's structure and ground state.", "r²SCAN+U can choose the wrong magnetic order, or give one to a crystal that really has none."], "structure": {"cell": {"a": 5.09, "c": 8.726}, "sites": [["Fe", "2b", 0, 0, 0], ["Pd", "2c", "1/3", "2/3", 0.25], ["Sb", "2d", "2/3", "1/3", 0.25], ["O", "12i", 0.001, 0.3402, 0.6275]], "relaxed_in": "r²SCAN+U (U = 2.5 eV on Fe)", "starting_structure": "a calculated one from the Alexandria database"}, "values": {"band_gap_eV": 2.76, "gap_type": "indirect", "valence_top_at": "L", "conduction_bottom_at": "near k = (0.3, 0.11, 0.01)", "least_direct_gap_eV": 2.82, "least_direct_gap_at": "L", "band_gap_with_spin_orbit_eV": 2.76, "sizes_of_the_largest_moments_within_atomic_spheres_μB": {"Fe": 4.11}}, "ground_state": {"method": "r²SCAN+U", "program": "dft", "energy_above_hull_meV_per_atom": 60, "band_gap_eV": 1.52, "band_gap_with_spin_orbit_eV": 1.53, "magnetic_order": "antiferromagnetic"}, "notes_on_the_results": {"notes": ["Spin–orbit coupling doesn't change the gap in r²SCAN+U on this structure, and so is taken not to change HSE06's."]}, "run_times": {"this_property": ["HSE06 single point with band energies (18 atoms, 48 k-points, bands at 3 k-points, spin-polarised): 49 s on 16 vCPUs (AMD EPYC)."]}}